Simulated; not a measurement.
{"formula": "La2Zn6Ge3", "space_group": "P-62m", "property": "Bader charges", "method": {"name": "r²SCAN, with Bader's analysis of the density", "program": "our DFT code", "known_error": "In our tests on over 100 crystals, our DFT code's and VASP's mean charges of an element differed by 0.01 e in the median, and by about 0.3 e at most, in perchlorates, where our DFT code's match a calculation with all the electrons."}, "notes": ["Sites are numbered by element in the order of the structure's list, and are given only where an element's atoms differ by 0.05 e or more.", "A Bader charge is not an oxidation state: in a salt it's usually smaller, and in an alloy it also counts how the atoms share the space.", "Our own script averages the atoms' charges, and gives any maximum of the density on a bond between two like atoms of a non-metal or metalloid to those atoms.", "Electrons between the atoms, as in an electride, count as an atom's unless the density has a maximum there."], "values": {"mean_charges_e": {"La": 1.44, "Zn": 0.03, "Ge": -1.01}, "charges_of_unlike_sites_e": {"Zn1": -0.07, "Zn2": 0.12}, "mean_basin_volumes_Å3": {"La": 22.5, "Zn": 16.3, "Ge": 22.8}}, "structure": {"cell": {"a": 7.673, "c": 4.136}, "sites": [["La", "2c", "1/3", "2/3", 0], ["Zn", "3f", 0.1872, 0, 0], ["Zn", "3g", 0.7109, 0, 0.5], ["Ge", "3g", 0.3769, 0, 0.5]], "relaxed_in": "r²SCAN", "starting_structure": "a measured one from the Crystallography Open Database"}, "ground_state": {"method": "r²SCAN", "program": "our DFT code", "energy_above_hull_meV_per_atom": 0, "magnetic_order": "none"}, "run_times": {"this_property": ["Our DFT code, r²SCAN single point with Bader charges (11 atoms, 588 k-points): 30 s on 4 vCPUs (AMD EPYC)."]}}